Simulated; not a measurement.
{"formula": "Ce3CCl5", "space_group": "C2/c", "property": "refractive index and optical absorption", "method": {"name": "r²SCAN+U by independent particles, moved to HSE06's gap, without excitons, local fields, phonons or spin–orbit coupling", "program": "dft", "known_error": "We have no test on magnets, and in our tests on 54 other crystals with direct gaps over 1.2 eV, it missed the refractive index measured below the gap by 3% on average."}, "notes": ["Spin–orbit coupling, which is left out, splits a partly filled f shell, and may change the gap and this spectrum markedly.", "The onsets share the error of HSE06's gap. We have no test on such magnets, and in our tests on 44 magnetic insulators of 3d metals HSE06 missed the measured gap by 0.7 eV on average.", "Coordinates of k are in the reciprocal axes of the conventional cell.", "The remaining notes are on the crystal's structure and ground state.", "In our tests on UO₂, CeO₂ and CeF₃, the gap in r²SCAN+U was about 1 to 3 eV too narrow (against the measured gaps in Chen and Kaltsoyannis, J. Phys. Chem. C 126, 11426, 2022; Lukens et al., Chemical Science, 2023; and Itoh et al., Journal of Luminescence, 2009).", "r²SCAN+U can choose the wrong magnetic order, or give one to a crystal that really has none."], "caution": "Some of these results are doubtful; see the notes after them.", "values": {"refractive_index_at_long_wavelengths": 1.98, "electronic_permittivity": 3.93, "refractive_index_at_589_nm": 2.04, "refractive_index_at_589_nm_by_polarisation": {"at 34° from a": 2.0, "along b": 2.05, "at 26° from c": 2.07}, "birefringence_at_long_wavelengths": 0.063, "birefringence_at_589_nm": 0.072, "abbe_number": 23, "onset_of_direct_absorption_at_1_per_μm_eV": 3.31, "onset_above_band_gap_eV": 0.1, "onset_of_direct_absorption_at_10_per_μm_eV": 4.18, "direct_absorption_at_589_nm_per_μm": 0, "efficiency_of_an_ideal_solar_cell_0.5_μm_thick_by_direct_absorption_percent": 1.1}, "structure": {"cell": {"a": 14.031, "b": 8.739, "c": 15.887, "beta": 97.55}, "sites": [["Ce", "8f", 0.1274, 0.0864, 0.437], ["Ce", "8f", 0.1423, 0.3555, 0.9538], ["Ce", "8f", 0.2178, 0.3727, 0.2026], ["C", "8f", 0.2293, 0.1187, 0.9292], ["Cl", "8f", 0.0182, 0.137, 0.5814], ["Cl", "8f", 0.0246, 0.3737, 0.0987], ["Cl", "8f", 0.1268, 0.0897, 0.2562], ["Cl", "8f", 0.1325, 0.3528, 0.7645], ["Cl", "8f", 0.2391, 0.3601, 0.4051]], "relaxed_in": "r²SCAN+U (U = 1 eV on Ce)", "starting_structure": "a calculated one from the Materials Project"}, "ground_state": {"method": "r²SCAN+U", "program": "dft", "energy_above_hull_meV_per_atom": 0, "magnetic_order": "ferromagnetic", "kind_of_order_is_decided_in_this_method": false}, "notes_on_the_results": {"notes": ["Every transition is moved up by 1.85 eV, which makes the least direct gap 3.29 eV, as in HSE06. The band gap in HSE06 is 3.22 eV, and without a phonon or the flip of a spin nothing is absorbed between the two.", "The transition across r²SCAN+U's least direct gap, at the zone-boundary point k = (0.5, 0.5, −0.5), is forbidden or nearly so: its Kane energy 2|p|²/m is under 0.01 eV. The first transition at that point whose mean Kane energy is 1 eV or more lies 1.78 eV higher.", "Some polarisation reaches 1 per μm at 3.29 eV, but from 3.49 to 3.69 eV none does, and only at 3.77 eV do they all. The first polarisation lies at 25° from c and the last at 31° from a, 42° apart. In between, the strongest absorption falls back to 0.03 per μm, at 3.64 eV.", "Up to 10 eV, the mean ε₂, smoothed by 0.1 eV, has peaks of 0.92 at 4.2 eV and 3.7 at 5.4 eV.", "The shift exceeds the gap that it corrects, so the strength of the absorption near the edge is uncertain. Where that absorption is strong, the index is uncertain too, even at long wavelengths. In a magnet one shift for all transitions is crude, and those within an ion's own shell, which colour many such crystals, are missing. r²SCAN+U misplaces the f levels of Ce, so the transitions from or to them are unreliable.", "A weaker band lies below the main absorption, and the onset at 1 per μm may be either's.", "The remaining notes are on the crystal's structure and ground state.", "The magnetic order is undecided, since the runs disagree on how the lowest states rank."]}, "run_times": {"this_property": ["HSE06 single point with band energies, with its SCF unconverged (36 atoms, 9 k-points, bands at 5 k-points, spin-polarised): 3.5 min on 32 vCPUs (AMD EPYC).", "HSE06 single point with band energies (36 atoms, 9 k-points, bands at 5 k-points, spin-polarised): 3.0 h on 32 vCPUs (AMD EPYC).", "r²SCAN+U single point with independent-particle optics, with its SCF unconverged, 4 runs (36 atoms, 42 k-points, spin-polarised): from 10 min (1 k-point for the optics, 199 empty bands) to 27 min (316 empty bands) on 16 vCPUs (AMD EPYC), summing to 74 min.", "r²SCAN+U single point with independent-particle optics, 2 runs (36 atoms, 42 k-points, spin-polarised): 32 min (1 k-point for the optics, 199 empty bands) and 60 min (316 empty bands, k·p interpolation between the k-points) on 32 vCPUs (Intel Xeon).", "Together these used 166 vCPU-hours."]}}